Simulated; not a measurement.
{"formula": "ZnO", "space_group": "Fm-3m", "property": "Seebeck coefficient against doping and temperature", "of": {"carriers": "electrons"}, "method": {"name": "Boltzmann equation at a constant relaxation time, on HSE06's bands with spin–orbit coupling, as our own script fitted them to its levels and r²SCAN's", "program": "The DFT code and BoltzTraP2 26.3.1"}, "notes": ["BoltzTraP2 interpolated the bands from 388 k-points that symmetry leaves distinct, and misses further points near the edges by about 1 meV.", "Each mass is that of one parabolic band with as many electrons and the same conductivity or Seebeck coefficient.", "While one sign of carrier conducts, the coefficient depends on how the relaxation time changes with energy, and not on its length. The second set of values has scattering in proportion to the density of states, which in doped crystals missed measurements by more, nearly always falling short, and sometimes had the wrong sign.", "The highest power factor is sought among the dopings of 10¹⁷ to 10²¹ per cm³ that give the coefficient the carriers' own sign, and leave the Fermi level within 0.5 eV of the gap.", "Doping only moves the Fermi level in the static crystal's bands, which is crude at 10²¹ per cm³. Phonon drag and polarons are left out, and whether the crystal can be so doped or so heated isn't calculated.", "The remaining notes are on the crystal's structure and ground state.", "A real form can lie above another if it is made at high pressure or temperature. DFT can also misrank two forms, as r²SCAN puts rutile above anatase, and hcp Co above bcc.", "The gap of an oxide of Zn, Cd, In or tetravalent Sn in r²SCAN is often half the real one."], "caution": "Some of these results are doubtful; see the notes after them.", "values": {"net_doping_per_cm3": [1e+18, 1e+19, 1e+20, 1e+21], "seebeck_coefficient_microvolt_per_K": {"300 K": [-305, -129, -33, null], "600 K": [-395, -205, -65, null], "900 K": [-448, -255, -95, null]}, "seebeck_coefficient_with_scattering_by_density_of_states_microvolt_per_K": {"300 K": [-258, -94, -18, null], "600 K": [-346, -161, -38, null], "900 K": [-398, -207, -59, null]}, "conductivity_over_relaxation_time_1e18_per_ohm_m_s": {"300 K": [0.12, 1.2, 11, null], "600 K": [0.12, 1.2, 11, null], "900 K": [0.11, 1.1, 10, null]}, "fermi_level_above_the_conduction_band_bottom_eV": {"300 K": [-0.02, 0.06, 0.32, null], "600 K": [-0.1, 0.03, 0.31, null], "900 K": [-0.21, -0.01, 0.3, null]}, "conductivity_mass_in_electron_masses": {"300 K": [0.23, 0.24, 0.26, null], "600 K": [0.24, 0.24, 0.26, null], "900 K": [0.25, 0.25, 0.27, null]}, "seebeck_mass_in_electron_masses": {"300 K": [0.23, 0.23, 0.24, null], "600 K": [0.23, 0.23, 0.24, null], "900 K": [0.23, 0.24, 0.24, null]}, "highest_power_factor_over_relaxation_time_1e10_W_per_m_K2_s": {"300 K": 2.0, "600 K": 5.5, "900 K": 10}, "doping_at_that_power_factor_per_cm3": {"300 K": 1e+19, "600 K": 3e+19, "900 K": 5e+19}, "seebeck_coefficient_at_that_power_factor_microvolt_per_K": {"300 K": -132, "600 K": -134, "900 K": -133}, "gap_of_these_bands_eV": 2.73}, "structure": {"cell": {"a": 4.267}, "sites": [["Zn", "4a", 0, 0, 0], ["O", "4b", 0.5, 0.5, 0.5]], "relaxed_in": "r²SCAN", "starting_structure": "a calculated one from the Materials Project"}, "ground_state": {"method": "r²SCAN", "program": "dft", "energy_above_hull_meV_per_atom": 103, "magnetic_order": "none"}, "notes_on_the_results": {"notes": ["The bands are r²SCAN's, corrected by a fit to HSE06's own levels at 64 k-points. Near the edges the fit misses a point that is left out of it by about 1 meV, on average.", "The bands have a gap of 2.73 eV, against a gap of 1.56 eV in r²SCAN with spin–orbit coupling.", "Within 0.3 eV of their bottom, the conduction bands have minima at Γ (one valley).", "A null Seebeck coefficient at one doping is where the Fermi level would lie over 0.5 eV beyond the gap, which wasn't calculated.", "The remaining notes are on the crystal's structure and ground state.", "The crystal lies 103 meV per atom above another structure of this formula, a measured one (COD 2300450) in space group P6_3mc."], "on_the_method": {"known_error": "In our only tests with gaps over 1 eV in r²SCAN, on three oxides and TiCoSb, whose gaps reach 2.2 eV, it fell short of all 14 measured coefficients, typically by a third."}}, "run_times": {"this_property": ["r²SCAN+SOC single point with band energies, 5 runs (2 atoms, 432 k-points): from 5 s (bands at 157 k-points) to 8 s (bands at 29 k-points) on 4 vCPUs, summing to 34 s.", "Gaussian-process model of a hybrid's correction to the bands, 3 runs: 1 to 2 s each on 4 vCPUs (AMD EPYC), summing to 5 s.", "HSE06+SOC single point with band energies, 2 runs (2 atoms, 6×6×6 k-mesh, light settings): 8 s (bands at 20 k-points) and 11 s (bands at 28 k-points) on 16 vCPUs (AMD EPYC).", "BoltzTraP2, band interpolation and Boltzmann transport (2 atoms, 3 bands, 388 irreducible k-points): 11 s on 4 vCPUs (AMD EPYC).", "BoltzTraP2, band interpolation and search for valleys (2 atoms, 3 bands, 388 irreducible k-points): 9 s on 4 vCPUs (AMD EPYC).", "Together these used 9.0 vCPU-minutes."]}}